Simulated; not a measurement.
{"formula": "Ce3Al4Si6", "space_group": "P-3m1", "property": "relaxed structure and formation energy", "method": {"name": "r²SCAN", "program": "dft", "known_error": "On alloys and other crystals with few anions or none in our tests, it missed measured formation enthalpies by 0.05 eV per atom and volumes by 1.5% on average."}, "notes": ["A learned potential took the relaxation's first steps, and DFT finished it. No distortion of lower symmetry was looked for, except any that an order of spins or orbitals brings, so the crystal may be unstable against one.", "The hull is built from a list of measured and predicted phases of these elements, in the same method. Most of those were relaxed by a learned potential and then loosely by DFT, which in a few left the potential's cell as it was.", "The states at the Fermi level are averaged over about 0.1 eV.", "A label such as Ce1 counts that element's sites, in the structure's order.", "The formation energy is relative to fcc Ce, fcc Al and diamond Si.", "Our list of phases has no other structure of this formula, so none was compared.", "r²SCAN leaves the 4f electron of trivalent Ce at the Fermi level, which can make an insulator a metal. A partly filled 4f shell has several states in r²SCAN, and a calculation can end in one that is up to 0.1 eV per atom above the lowest.", "r²SCAN can give a metal moments that are too large, or that the real one lacks, and can choose the wrong order.", "The moment on Ce is the spin alone, without the orbital moment, which opposes the spin and is usually larger."], "caution": "Some of these results are doubtful; see the notes after them.", "structure": {"cell": {"a": 4.167, "c": 18.148}, "sites": [["Ce", "1a", 0, 0, 0], ["Ce", "2c", 0, 0, 0.3888], ["Al", "2d", "1/3", "2/3", 0.1413], ["Al", "2d", "1/3", "2/3", 0.7557], ["Si", "2d", "1/3", "2/3", 0.2813], ["Si", "2d", "1/3", "2/3", 0.5038], ["Si", "2d", "1/3", "2/3", 0.8964]], "relaxed_in": "r²SCAN", "before_relaxation": {"source": "a calculated one from the Materials Project", "space_group": "P-3m1", "cell": {"a": 4.162, "c": 17.672}, "sites": [["Ce", "1a", 0, 0, 0], ["Ce", "2c", 0, 0, 0.3908], ["Al", "2d", "1/3", "2/3", 0.1404], ["Al", "2d", "1/3", "2/3", 0.7526], ["Si", "2d", "1/3", "2/3", 0.2847], ["Si", "2d", "1/3", "2/3", 0.5021], ["Si", "2d", "1/3", "2/3", 0.8975]]}}, "values": {"formation_energy_eV_per_atom": -0.489, "energy_above_hull_meV_per_atom": 0, "cohesive_energy_eV_per_atom": 4.67, "band_gap_eV": 0.0, "states_at_fermi_level_per_eV_per_atom": 0.43, "unenhanced_sommerfeld_coefficient_mJ_per_K2_per_mol_of_atoms": 1.01, "density_g_per_cm3": 4.24, "volume_Å3_per_atom": 20.99, "magnetic_order": "ferromagnetic", "kind_of_order_is_decided_in_this_method": false, "net_moment_μB_per_formula_unit": 3.08, "dimensions_of_bonding": 3, "is_polar": false, "nearest_neighbours_Å": {"Si–Si": 2.41, "Al–Si": 2.5, "Ce–Si": 3.05}, "neighbours": {"Ce1": "6 Si at 3.05 Å and 6 Al at 3.52 Å", "Ce2": "9 Si (6 at 3.10 and 3 at 3.18 Å) and 3 Al at 3.56 Å", "Al1 and Al2": "4 Si at 2.50 to 2.55 Å, 3 Al at 3.05 Å and 3 Ce at 3.52 to 3.56 Å", "Si1 and Si3": "4 Al at 2.50 to 2.55 Å and 3 Ce at 3.05 to 3.10 Å", "Si2": "3 Si at 2.41 Å and 6 Ce (3 at 3.10 and 3 at 3.18 Å)"}, "lowest_mixture_of_other_formulas": [{"formula": "CeAlSi2", "space_group": "P-3m1", "share_of_atoms": 0.923, "formation_energy_eV_per_atom": -0.529, "structure_is_from": "the Materials Project"}, {"formula": "Al", "share_of_atoms": 0.077}], "energy_above_that_mixture_meV_per_atom": -1}, "notes_on_the_results": {"notes": ["The relaxed crystal is itself among the listed phases, one from the Materials Project, and the Materials Project or the COD lists a sample in its space group.", "The magnetic order is undecided, since the lowest states are too close to rank with confidence.", "A distortion to a lower symmetry shifts atoms by up to 0.01 Å, which is averaged out in the structure that is given."]}, "run_times": {"relaxation_and_ground_state": ["r²SCAN single point, 2 runs (13 atoms): 40 s (36 k-points, spin-polarised) and 43 s (225 k-points, light settings) on 4 vCPUs (AMD EPYC).", "r²SCAN single point, 21 runs (spin-polarised): from 26 s (13 atoms, 225 k-points, light settings) to 15 min (26 atoms, 160 k-points) on 16 vCPUs (AMD EPYC), summing to 96 min.", "r²SCAN relaxation, 2 runs (spin-polarised): 90 s (13 atoms, 225 k-points, 6 steps) and 3.1 min (26 atoms, 80 k-points, 5 steps) on 16 vCPUs (AMD EPYC).", "r²SCAN relaxation (26 atoms, 160 k-points, spin-polarised, 4 steps): 15 min on 32 vCPUs (AMD EPYC).", "r²SCAN single point, with its SCF unconverged (26 atoms, 160 k-points, spin-polarised): 5.3 min on 16 vCPUs (AMD EPYC).", "r²SCAN relaxation, with its SCF unconverged (26 atoms, 160 k-points, spin-polarised): 5.3 min on 16 vCPUs (AMD EPYC).", "r²SCAN single point with band energies (13 atoms, 384 k-points, bands at 229 k-points, spin-polarised): 6.2 min on 16 vCPUs (AMD EPYC).", "Together these used 39 vCPU-hours."]}}